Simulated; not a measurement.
{"formula": "Bi2Sn6Se9", "space_group": "Cmcm", "property": "Bader charges", "method": {"name": "r²SCAN+rVV10, with Bader's analysis of the density", "program": "our DFT code", "known_error": "In our tests on over 100 crystals, our DFT code's and VASP's mean charges of an element differed by 0.01 e in the median, and by about 0.3 e at most, in perchlorates, where our DFT code's match a calculation with all the electrons."}, "notes": ["Sites are numbered by element in the order of the structure's list, and are given only where an element's atoms differ by 0.05 e or more.", "A Bader charge is not an oxidation state: in a salt it's usually smaller, and in an alloy it also counts how the atoms share the space.", "Our own script averages the atoms' charges, and gives any maximum of the density on a bond between two like atoms of a non-metal or metalloid to those atoms.", "The values leave out spin–orbit coupling.", "The remaining notes are on the crystal's structure and ground state.", "Without spin–orbit coupling, the gap in r²SCAN+rVV10 of a compound of Pb, Bi or Po can be far wider than the real one, as it is in PbTe and Bi₂Te₃.", "With spin–orbit coupling a gap in r²SCAN+rVV10 is usually too narrow, so it needn't be nearer the real one than the gap without."], "structure": {"cell": {"a": 4.186, "b": 13.859, "c": 32.403}, "sites": [["Bi", "8f", 0, 0.4548, 0.117], ["Sn", "4a", 0, 0, 0], ["Sn", "4c", 0, 0.9168, 0.25], ["Sn", "8f", 0, 0.1755, 0.1745], ["Sn", "8f", 0, 0.2679, 0.5586], ["Se", "4c", 0, 0.276, 0.25], ["Se", "8f", 0, 0.0883, 0.0844], ["Se", "8f", 0, 0.1815, 0.641], ["Se", "8f", 0, 0.3628, 0.0291], ["Se", "8f", 0, 0.46, 0.6954]], "relaxed_in": "r²SCAN+rVV10", "starting_structure": "a calculated one from the Open Quantum Materials Database"}, "values": {"mean_charges_e": {"Bi": 1.07, "Sn": 0.94, "Se": -0.86}, "charges_of_unlike_sites_e": {"Se1": -0.87, "Se2": -0.88, "Se3": -0.85, "Se4": -0.91, "Se5": -0.82}, "mean_basin_volumes_Å3": {"Bi": 24.2, "Sn": 23.8, "Se": 31.0}}, "ground_state": {"method": "r²SCAN+rVV10", "program": "our DFT code", "energy_above_hull_meV_per_atom": 34, "magnetic_order": "none"}, "run_times": {"this_property": ["Our DFT code, r²SCAN+rVV10 single point with Bader charges (34 atoms, 48 k-points): 79 s on 16 vCPUs (AMD EPYC)."]}}